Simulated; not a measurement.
{"formula": "Zn2NiF6", "space_group": "C2/m", "property": "phonon spectrum", "method": {"name": "harmonic phonons by finite displacements in r²SCAN+U", "program": "Our DFT code for the forces and phonopy 4.13 for the interpolation, with our own scripts for the force constants and sums", "known_error": "In our tests of r²SCAN, 11 of 136 crystals with a measured structure had an imaginary mode, and in 7 crystals whose lowest mode was at 20i to 73i cm⁻¹, VASP's lay within 9 cm⁻¹ of it."}, "notes": ["The force constants are from frozen waves at 8 distinct wavevectors, on a superlattice that is at least 7 Å across.", "Its magnetic state has less symmetry than its space group, as has any distortion that comes with it, which can split modes, and where it makes two kinds of one named point, the softer is listed.", "The LO–TO splitting is from Born charges and ε∞ found by perturbation theory in our DFT code with PBEsol+U, on the crystal as relaxed in PBEsol+U, with a U of 6.2 eV on Ni, so the longitudinal modes and the highest frequency are less sure than the rest.", "The optical frequencies at Γ are without the shift of the longitudinal modes.", "The zone's boundary is listed only where a wave doubles the cell.", "A negative frequency is an imaginary one.", "Wavevectors q are in the reciprocal axes of the conventional cell.", "The remaining notes are on the crystal's structure and ground state.", "In our tests on five chlorides and bromides, the gap in r²SCAN with a U was up to 1.5 eV too narrow. We have tested no fluoride, whose gap may be several eV too narrow.", "r²SCAN+U can choose the wrong magnetic order, or give one to a crystal that really has none."], "caution": "Some of these results are doubtful; see the notes after them.", "values": {"has_imaginary_modes": true, "most_imaginary_frequency_cm-1": -45, "most_imaginary_at": "q = (1/2, 1/2, 0)", "highest_frequency_cm-1": 645, "optical_frequencies_at_gamma_cm-1": [60, 103, 107, 115, 137, 156, 158, 167, 175, 182, 183, 211, 218, 221, 244, 286, 333, 363, 392, 436, 460, 511, 585, 629], "highest_longitudinal_frequency_at_gamma_cm-1": 645, "frequencies_at_zone_boundary_cm-1": {"q = (1/2, 1/2, 0)": [-45, 72, 76, 95, 95, 118, 141, 142, 165, 170, 175, 197, 204, 212, 240, 256, 270, 308, 337, 342, 354, 357, 436, 456, 488, 594, 603], "q = (1/2, 1/2, 1/2)": [-37, 55, 82, 109, 112, 126, 128, 139, 163, 169, 175, 200, 210, 229, 238, 241, 250, 314, 337, 347, 349, 351, 436, 453, 499, 591, 608], "q = (1, 0, 1/2)": [31, 52, 58, 101, 101, 102, 124, 125, 150, 165, 165, 166, 182, 196, 208, 212, 226, 298, 303, 326, 358, 386, 453, 503, 530, 584, 630], "q = (0, 0, 1/2)": [47, 51, 76, 85, 101, 121, 124, 124, 146, 150, 166, 172, 186, 201, 210, 218, 243, 248, 292, 351, 371, 413, 420, 498, 545, 585, 629], "q = (1, 0, 0)": [52, 53, 75, 81, 87, 122, 129, 140, 146, 147, 153, 170, 183, 193, 197, 220, 230, 271, 320, 333, 368, 406, 470, 473, 519, 584, 630]}, "dispersion_cm-1": {"(ζ, 0, 0)": {"ζ = 0": [0, 0, 0, 60, 103, 107, 127, 137, 158, 161, 167, 175, 183, 211, 218, 221, 223, 276, 286, 333, 374, 436, 440, 485, 511, 585, 629], "ζ = 1/2*": [33, 43, 58, 89, 101, 113, 117, 136, 145, 153, 160, 171, 176, 212, 216, 216, 219, 269, 308, 333, 375, 414, 460, 479, 516, 585, 629], "ζ = 1": [52, 53, 75, 81, 87, 122, 129, 140, 146, 147, 153, 170, 183, 193, 197, 220, 230, 271, 320, 333, 368, 406, 470, 473, 519, 584, 630]}, "(0, ζ, 0)": {"ζ = 0": [0, 0, 0, 92, 103, 107, 115, 137, 156, 167, 175, 182, 183, 210, 218, 221, 244, 278, 286, 333, 363, 392, 436, 460, 511, 629, 645], "ζ = 1/2*": [-46, 58, 80, 103, 106, 114, 135, 140, 159, 173, 185, 187, 210, 218, 246, 246, 266, 312, 335, 343, 349, 360, 436, 456, 489, 592, 605], "ζ = 1": [52, 53, 75, 81, 87, 122, 129, 140, 146, 147, 153, 170, 183, 193, 197, 220, 230, 271, 320, 333, 368, 406, 470, 473, 519, 584, 630]}, "(0, 0, ζ)": {"ζ = 0": [0, 0, 0, 60, 103, 107, 129, 137, 158, 167, 172, 175, 182, 183, 211, 218, 234, 279, 286, 333, 380, 405, 436, 511, 521, 585, 629], "ζ = 1/4*": [26, 41, 58, 66, 113, 114, 118, 133, 147, 164, 164, 176, 181, 193, 211, 217, 240, 263, 291, 342, 376, 407, 430, 501, 536, 585, 629], "ζ = 1/2": [47, 51, 76, 85, 101, 121, 124, 124, 146, 150, 166, 172, 186, 201, 210, 218, 243, 248, 292, 351, 371, 413, 420, 498, 545, 585, 629]}}, "density_of_states": {"bin_width_cm-1": 40, "percent_of_modes": [1, 8, 12, 12, 11, 13, 6, 5, 8, 4, 3, 3, 4, 1, 2, 5, 0], "percent_imaginary": 1.1}, "mean_frequency_cm-1": null, "zero_point_energy_meV_per_atom": null, "vibrational_entropy_J_per_K_mol_atoms": null, "isochoric_heat_capacity_J_per_K_mol_atoms": null}, "structure": {"cell": {"a": 10.172, "b": 3.637, "c": 6.538, "beta": 116.48}, "sites": [["Zn", "4i", 0.1759, 0, 0.6377], ["Ni", "2a", 0, 0, 0], ["F", "4i", 0.0062, 0, 0.7067], ["F", "4i", 0.297, 0, 0.4146], ["F", "4i", 0.3652, 0, 0.9208]], "relaxed_in": "r²SCAN+U (U = 2.4 eV on Ni)", "starting_structure": "a calculated one from the Alexandria database"}, "ground_state": {"method": "r²SCAN+U", "program": "our DFT code", "energy_above_hull_meV_per_atom": 105, "magnetic_order": "antiferromagnetic"}, "notes_on_the_results": {"notes": ["There are imaginary modes at 4 of the 8 wavevectors that were calculated. The lowest calculated mode is 45i cm⁻¹ at q = (1/2, 1/2, 0). It has 86% of its kinetic energy on F. F moves furthest. So the crystal would distort at 0 K, unless zero-point motion prevents it. Heat can make such a structure stable, which harmonic phonons can't show.", "The sums over the modes don't count as values, since they need every mode to be real. With every imaginary mode, which is 1.1% of all, taken as a real one of the same size, the sums over the zone give a mean frequency of 254 cm⁻¹, a zero-point energy of 47.2 meV per atom, and at 298 K an entropy of 27.4 and a heat capacity of 21.4 J/(K·mol of atoms). The lowest gap in the spectrum runs from 547 to 584 cm⁻¹.", "The forces are those of its calculated antiferromagnetic order at 0 K.", "The dispersion's lines are in the reciprocal axes of the conventional cell, and run from Γ up to the wave that doubles the primitive cell. A point with * is interpolated, which is least sure for the lowest branches, and can make a real mode imaginary. At ζ = 0 the longitudinal modes have their shift for that direction. On a superlattice under 10 Å across, a low mode with * can be off by half or more, as one was in our test of HfVGe. A mode with * that lies below the lowest calculated one may be the interpolation's own error. The moments make some equivalent directions unlike. Each line is only one of those, and its indices don't say which."]}, "run_times": {"this_property": ["Our DFT code, r²SCAN+U single point, 136 runs (spin-polarised): from 7 s (18 atoms, 48 k-points) to 31 s (36 atoms, 24 k-points) on 16 vCPUs (AMD EPYC), summing to 38 min.", "Our DFT code, PBEsol+U single point (18 atoms, 45 k-points, spin-polarised): 15 s on 4 vCPUs (AMD EPYC).", "Our DFT code, PBEsol+U single point (18 atoms, 175 k-points, spin-polarised): 14 s on 16 vCPUs (AMD EPYC).", "Our DFT code, PBEsol+U relaxation (18 atoms, 45 k-points, spin-polarised, 6 steps): 11 s on 16 vCPUs (AMD EPYC).", "Our DFT code, PBEsol+U single point with band energies, 2 runs (18 atoms, 175 k-points, spin-polarised): 22 s (bands at 37 k-points) and 31 s (bands at 190 k-points) on 16 vCPUs (AMD EPYC).", "Our DFT code, PBEsol+U DFPT permittivity and Born charges with their ground state (18 atoms, 45 k-points, further k-points of its own for the field's response, spin-polarised): 32 s on 16 vCPUs (AMD EPYC).", "phonopy, phonon spectrum and thermal properties from given force constants (9 atoms): 5 s on 4 vCPUs (Intel Xeon).", "phonopy, phonon density of states from given force constants (9 atoms): 3 s on 4 vCPUs (Intel Xeon).", "phonopy, phonon dispersion from given force constants (9 atoms): 1 s on 4 vCPUs (Intel Xeon).", "Together these used 11 vCPU-hours."]}}